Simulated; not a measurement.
{"formula": "Pd5PtAg4", "space_group": "P4/mmm", "property": "electric field gradients and quadrupole couplings", "method": {"name": "r²SCAN", "program": "our DFT code", "known_error": "These runs use our DFT code's usual PAW data, as the ground state did."}, "notes": ["The gradients are for atoms at rest. Vzz is the tensor's principal value of largest size. A coupling is the size of eQVzz/h, for the isotope's tabulated quadrupole moment Q (Stone, IAEA, INDC(NDS)-0833, 2021). A site's number counts its element's sites in the structure's order.", "Spin–orbit coupling is left out, which can move the gradients at and beside Pt. In our tests it moved some heavy elements' by next to nothing, and Bi's in Bi₂Se₃ by over half.", "We haven't compared a gradient at Pt with measurement, so the known error doesn't cover it.", "The gradients are those of the magnetic state, whose order, uneven filling of the orbitals or slight distortion can give a site a gradient or an asymmetry that the structure's symmetry forbids. Where it makes a site's atoms differ, the largest is given. An NQR line leaves out the hyperfine field of that order, which would split it.", "The remaining notes are on the crystal's structure and ground state.", "The magnetic orders were compared without spin–orbit coupling, which is strong on Pt, and can change which is lowest."], "caution": "Some of these results are doubtful; see the notes after them.", "structure": {"cell": {"a": 2.806, "c": 20.079}, "sites": [["Pd", "1a", 0, 0, 0], ["Pd", "2g", 0, 0, 0.2017], ["Pd", "2g", 0, 0, 0.4041], ["Pt", "1d", 0.5, 0.5, 0.5], ["Ag", "2h", 0.5, 0.5, 0.1009], ["Ag", "2h", 0.5, 0.5, 0.3024]], "relaxed_in": "r²SCAN", "starting_structure": "a calculated one from the Alexandria database"}, "values": {"sites": {"Pd1": {"Vzz_1e21_V_per_m2": -1.95, "asymmetry": 0.0, "isotope": "105Pd", "quadrupole_coupling_size_MHz": 31.1, "highest_NQR_line_MHz": 9.34}, "Pd2": {"Vzz_1e21_V_per_m2": -1.91, "asymmetry": 0.0, "isotope": "105Pd", "quadrupole_coupling_size_MHz": 30.5, "highest_NQR_line_MHz": 9.16}, "Pd3": {"Vzz_1e21_V_per_m2": -0.36, "asymmetry": 0.0, "isotope": "105Pd", "quadrupole_coupling_size_MHz": 5.82, "highest_NQR_line_MHz": 1.75}, "Pt": {"Vzz_1e21_V_per_m2": 0.49, "asymmetry": 0.0, "Vzz_axis": "along c"}, "Ag1": {"Vzz_1e21_V_per_m2": -1.82, "asymmetry": 0.0}, "Ag2": {"Vzz_1e21_V_per_m2": -1.5, "asymmetry": 0.0}}}, "ground_state": {"method": "r²SCAN", "program": "our DFT code", "energy_above_hull_meV_per_atom": 22, "magnetic_order": "ferromagnetic", "kind_of_order_is_decided_in_this_method": false}, "notes_on_the_results": {"notes": ["At Pt, a coarser mesh of k-points changes the gradient by 15%.", "By Löwdin's projections in our DFT code, Pt's d orbitals hold 8.97 electrons, and dxy + dx²−y² − (dxz + dyz)/2 − dz² is −0.02, with z along the axis of Vzz. These counts move charge from anions to cations, so they compare only between sites with like neighbours, and to about 0.03 electron. A positive imbalance makes Vzz more positive, but uneven p orbitals, which aren't counted, often outweigh it.", "The gradient at Pd1, Pd2, Pd3 and Pt is what is left of large parts that cancel. In our repeats of gradients over 0.3 × 10²¹ V/m² that passed our other checks, our DFT code's and VASP's sizes differed by over a quarter at 3 of 36 sites of Pd.", "At Pd1, Pd2, Pd3, Ag1 and Ag2, a coarser mesh of k-points may change the gradient by up to a quarter, or by 0.04 × 10²¹ V/m² where it is small.", "The remaining notes are on the crystal's structure and ground state.", "The magnetic order is undecided, since the lowest states are too close to rank with confidence. DFT often gives a metal weak moments that the real one lacks, so this one's may not be real.", "Spin–orbit coupling takes the ground state's largest spin moment from 0.37 to 0.21 μB."]}, "run_times": {"this_property": ["Our DFT code, r²SCAN single point with electric field gradients (10 atoms, 2,646 k-points, spin-polarised): 4.1 min on 16 vCPUs (Intel Xeon).", "Our DFT code, r²SCAN single point with electric field gradients on a coarser k-mesh as a check (10 atoms, 1,156 k-points, spin-polarised): 4.8 min on 4 vCPUs (Intel Xeon).", "Our DFT code, r²SCAN single point (10 atoms, 676 k-points, spin-polarised): 31 s on 16 vCPUs (AMD EPYC).", "Together these used 93 vCPU-minutes."]}}